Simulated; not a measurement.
{"formula": "YNiGe2", "space_group": "Cmcm", "property": "shifts of the vibrations at Γ with pressure", "method": {"name": "harmonic modes at Γ, from force constants by perturbation theory in r²SCAN, in cells with 2% less and more volume, with the shape and atoms relaxed", "program": "The DFT code, with our own scripts for the modes and their slopes", "known_error": "In our only test on a metal, Sb, the slope was nearly twice the measured one, while in 14 insulators without moments, half of 62 measured slopes, all under 10 cm⁻¹ per GPa, were met within 0.4."}, "notes": ["A Grüneisen parameter is −d ln ν/d ln V, and a slope is that times the frequency over the bulk modulus, both at zero pressure and 0 K.", "In our tests, two codes' Grüneisen parameters differed by up to 0.15 for lines above 170 cm⁻¹, and mostly by up to 0.4 for those from 90 to 150, and none under 90 was compared. For a line near 90 cm⁻¹ that pressure softens fast, they were −5.9 and −4.4.", "In our tests on 20 non-magnetic metals in r²SCAN, 1.5 times the k-points along each axis changed the highest line's Grüneisen parameter by 3% or less in 18, and by 10 and 14% in the other two.", "The k-points can move a metal's low modes far: in our tests a denser mesh raised one by half in one metal, and made a large imaginary one real in another."], "caution": "Some of these results are doubtful; see the notes after them.", "structure": {"cell": {"a": 4.093, "b": 16.66, "c": 4.127}, "sites": [["Y", "4c", 0, 0.1081, 0.25], ["Ni", "4c", 0, 0.321, 0.25], ["Ge", "4c", 0, 0.4581, 0.25], ["Ge", "4c", 0, 0.7491, 0.25]], "relaxed_in": "r²SCAN", "starting_structure": "a calculated one from the Materials Project"}, "values": {"highest_mode_slope_cm-1_per_GPa": 5.0, "highest_mode_gruneisen_parameter": 1.89, "least_gruneisen_parameter_of_modes_from_50_cm-1": 0.8, "modes": [{"frequency_cm-1": 64, "symmetry": "B1g", "allowed_in": "Raman", "gruneisen_parameter": 0.8, "slope_cm-1_per_GPa": 0.5, "kinetic_energy_and_motion": "Ge 78%, Y 21%"}, {"frequency_cm-1": 93, "symmetry": "B1u", "allowed_in": "infrared", "gruneisen_parameter": 1.2, "slope_cm-1_per_GPa": 1.1, "kinetic_energy_and_motion": "Ge 69%, Ni 22%"}, {"frequency_cm-1": 94, "symmetry": "B3u", "allowed_in": "infrared", "gruneisen_parameter": 1.3, "slope_cm-1_per_GPa": 1.2, "kinetic_energy_and_motion": "Ge 68%, Ni 23%"}, {"frequency_cm-1": 95, "symmetry": "B3g", "allowed_in": "Raman", "gruneisen_parameter": 1.5, "slope_cm-1_per_GPa": 1.3, "kinetic_energy_and_motion": "Ni 54%, Ge 45%"}, {"frequency_cm-1": 107, "symmetry": "B1g", "allowed_in": "Raman", "gruneisen_parameter": 1.7, "slope_cm-1_per_GPa": 1.6, "kinetic_energy_and_motion": "Ni 57%, Ge 42%"}, {"frequency_cm-1": 111, "symmetry": "B3g", "allowed_in": "Raman", "gruneisen_parameter": 2.3, "slope_cm-1_per_GPa": 2.4, "kinetic_energy_and_motion": "Y 94%"}, {"frequency_cm-1": 130, "symmetry": "B2u", "allowed_in": "infrared", "gruneisen_parameter": 1.4, "slope_cm-1_per_GPa": 1.6, "kinetic_energy_and_motion": "Y 65%, Ge 20%, Ni 15%"}, {"frequency_cm-1": 131, "symmetry": "Ag", "allowed_in": "Raman", "gruneisen_parameter": 1.9, "slope_cm-1_per_GPa": 2.3, "kinetic_energy_and_motion": "Y 99%"}, {"frequency_cm-1": 145, "symmetry": "B1g", "allowed_in": "Raman", "gruneisen_parameter": 2.0, "slope_cm-1_per_GPa": 2.7, "kinetic_energy_and_motion": "Y 76%, Ge 24%"}, {"frequency_cm-1": 146, "symmetry": "B1u", "allowed_in": "infrared", "gruneisen_parameter": 2.5, "slope_cm-1_per_GPa": 3.4, "kinetic_energy_and_motion": "Y 61%, Ge 38%"}, {"frequency_cm-1": 162, "symmetry": "B3u", "allowed_in": "infrared", "gruneisen_parameter": 2.2, "slope_cm-1_per_GPa": 3.3, "kinetic_energy_and_motion": "Y 61%, Ge 38%"}, {"frequency_cm-1": 176, "symmetry": "Ag", "allowed_in": "Raman", "gruneisen_parameter": 2.0, "slope_cm-1_per_GPa": 3.2, "kinetic_energy_and_motion": "Ge 51%, Ni 48%"}, {"frequency_cm-1": 178, "symmetry": "Ag", "allowed_in": "Raman", "gruneisen_parameter": 1.31, "slope_cm-1_per_GPa": 2.1, "kinetic_energy_and_motion": "Ge 99%"}, {"frequency_cm-1": 200, "symmetry": "B2u", "allowed_in": "infrared", "gruneisen_parameter": 1.27, "slope_cm-1_per_GPa": 2.4, "kinetic_energy_and_motion": "Ge 96%"}, {"frequency_cm-1": 221, "symmetry": "B3g", "allowed_in": "Raman", "gruneisen_parameter": 2.32, "slope_cm-1_per_GPa": 4.7, "kinetic_energy_and_motion": "Ge 95%"}, {"frequency_cm-1": 229, "symmetry": "B3u", "allowed_in": "infrared", "gruneisen_parameter": 1.84, "slope_cm-1_per_GPa": 3.9, "kinetic_energy_and_motion": "Ni 55%, Ge 45%; stretches Ni–Ge"}, {"frequency_cm-1": 232, "symmetry": "B1u", "allowed_in": "infrared", "gruneisen_parameter": 1.54, "slope_cm-1_per_GPa": 3.3, "kinetic_energy_and_motion": "Ni 56%, Ge 43%; stretches Ni–Ge"}, {"frequency_cm-1": 263, "symmetry": "B1g", "allowed_in": "Raman", "gruneisen_parameter": 1.81, "slope_cm-1_per_GPa": 4.4, "kinetic_energy_and_motion": "Ge 56%, Ni 42%; stretches Ni–Ge"}, {"frequency_cm-1": 265, "symmetry": "B3g", "allowed_in": "Raman", "gruneisen_parameter": 1.63, "slope_cm-1_per_GPa": 4.0, "kinetic_energy_and_motion": "Ge 55%, Ni 44%; stretches Ni–Ge"}, {"frequency_cm-1": 283, "symmetry": "B2u", "allowed_in": "infrared", "gruneisen_parameter": 1.65, "slope_cm-1_per_GPa": 4.3, "kinetic_energy_and_motion": "Ni 64%, Ge 35%; stretches Ni–Ge"}, {"frequency_cm-1": 287, "symmetry": "Ag", "allowed_in": "Raman", "gruneisen_parameter": 1.89, "slope_cm-1_per_GPa": 5.0, "kinetic_energy_and_motion": "Ni 51%, Ge 49%; stretches Ni–Ge"}], "bulk_modulus_GPa": 108, "percent_change_of_axes_for_1_percent_of_volume": {"a": 0.43, "b": 0.17, "c": 0.39}}, "ground_state": {"method": "r²SCAN", "program": "dft", "energy_above_hull_meV_per_atom": 0, "magnetic_order": "none"}, "notes_on_the_results": {"notes": ["If it's really a metal, free electrons largely hide the infrared lines.", "A separate calculation of its harmonic spectrum, by frozen waves, found no imaginary mode at its own wavevectors."]}, "run_times": {"this_property": ["r²SCAN relaxation in a fixed cell, 6 runs (8 atoms, 576 k-points): from 9 s (3 steps) to 16 s (2 steps) on 16 vCPUs (AMD EPYC), summing to 73 s.", "r²SCAN DFPT Γ-point phonons with their ground state, 3 runs (8 atoms, 576 k-points): 11 to 16 min each on 16 vCPUs (AMD EPYC), summing to 41 min.", "Together these used 11 vCPU-hours."]}}